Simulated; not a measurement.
{"formula": "Ca11Al14O32", "space_group": "C2", "property": "vacancy", "of": {"defect": "O vacancy", "site": ["O", "4c", 0.2189, 0.2957, 0.6302], "charge": 0}, "method": {"name": "r²SCAN supercell, relaxed in a fixed cell", "program": "dft", "known_error": "In 25 pure metals the vacancy's energy was 0.3 eV from the measured one on average and up to 1.1 eV off, and O's in twelve oxides 0.8 eV and up to 1.9; no alloy or metallic compound was checked, and of magnetic compounds only two oxides, whose O vacancies were 0.3 and 0.9 eV too high."}, "notes": ["It is in a supercell of 114 atoms that repeats every 11.9 Å.", "In the compound the chemical potential of O is at most its element's, and wherever it is lower, the vacancy costs less by as much.", "Only the neutral defect was calculated, though in a crystal with a gap a charged one may cost less.", "An element's sites are numbered in the order in which the structure lists them.", "The remaining notes are on the crystal's structure and ground state.", "The gap in r²SCAN is typically 20 to 30% too narrow, by our tests."], "structure": {"cell": {"a": 16.972, "b": 11.986, "c": 11.945, "beta": 134.74}, "sites": [["Ca", "2a", 0, 0, 0], ["Ca", "2a", 0, 0.4742, 0], ["Ca", "2b", 0, 0.7275, 0.5], ["Ca", "4c", 0.1124, 0.8637, 0.8609], ["Ca", "4c", 0.1338, 0.3558, 0.3882], ["Ca", "4c", 0.2477, 0.1111, 0.6321], ["Ca", "4c", 0.2499, 0.6098, 0.8871], ["Al", "2a", 0, 0.7359, 0], ["Al", "2b", 0, 0.9886, 0.5], ["Al", "4c", 0.017, 0.5936, 0.2498], ["Al", "4c", 0.0176, 0.1269, 0.2868], ["Al", "4c", 0.1255, 0.3592, 0.8735], ["Al", "4c", 0.2263, 0.8772, 0.2124], ["Al", "4c", 0.2325, 0.8434, 0.7496], ["Al", "4c", 0.2492, 0.6098, 0.6251], ["O", "4c", 0.0325, 0.2602, 0.7382], ["O", "4c", 0.0434, 0.4652, 0.8492], ["O", "4c", 0.0556, 0.6449, 0.1548], ["O", "4c", 0.0622, 0.0582, 0.4525], ["O", "4c", 0.0644, 0.6787, 0.748], ["O", "4c", 0.0683, 0.0458, 0.8844], ["O", "4c", 0.0948, 0.8274, 0.034], ["O", "4c", 0.1008, 0.8968, 0.6555], ["O", "4c", 0.1475, 0.5534, 0.436], ["O", "4c", 0.1497, 0.1633, 0.3613], ["O", "4c", 0.1805, 0.4235, 0.2456], ["O", "4c", 0.1918, 0.0145, 0.2232], ["O", "4c", 0.1926, 0.7106, 0.6571], ["O", "4c", 0.2148, 0.4128, 0.8607], ["O", "4c", 0.2174, 0.3052, 0.0659], ["O", "4c", 0.2189, 0.2957, 0.6302]], "relaxed_in": "r²SCAN", "starting_structure": "a calculated one from the Materials Project"}, "values": {"formation_energy_with_its_atom_put_in_its_element_eV": 5.96, "the_same_with_no_atom_moved_eV": 6.16, "element_as": "O₂ molecules", "change_of_net_moment_muB": 0.0}, "ground_state": {"method": "r²SCAN", "program": "dft", "energy_above_hull_meV_per_atom": 14, "magnetic_order": "none"}, "notes_on_the_results": {"notes": ["Of the sites that DFT relaxed, the cheapest is O16.", "Relaxing moves the nearest atom, Al, by 0.12 Å inwards.", "The crystal's gap in r²SCAN is 3.83 eV, and the vacancy leaves 2.0 electrons in it, about 2.5 eV above the valence band.", "A learned potential (PET-OMat) gave DFT its first guesses, and found no other low minimum by pushing the atoms around this vacancy. Also relaxed: O11, 0.24 eV higher (its largest move is Ca's 0.16 Å and its highest filled level lies about 2.1 eV above the valence band); O1, 0.24 eV higher (its largest move is Al's 0.27 Å, its shortest new contact is Al–Al at 2.81 Å and its highest filled level lies about 1.7 eV above the valence band); O5, 0.32 eV higher (its largest move is Ca's 0.14 Å and its highest filled level lies about 2.1 eV above the valence band); O4, 0.40 eV higher; O6, 0.42 eV higher; O10, 0.57 eV higher; O2, 0.61 eV higher; O15, 0.63 eV higher; O7, 0.64 eV higher; O13, 0.64 eV higher; O12, 0.65 eV higher; O3, 0.65 eV higher; and 3 more."]}, "run_times": {"this_property": ["The learned potential PET-OMat, relaxations of a supercell with a vacancy (113 atoms, 16 defect positions): 3.0 min on 16 vCPUs (Intel Xeon).", "r²SCAN relaxation in a fixed cell, 14 runs (4 k-points): from 17 s to 88 s (both of those: 113 atoms, 5 steps) on 16 vCPUs, summing to 8.3 min.", "r²SCAN relaxation in a fixed cell, 4 runs (113 atoms, 4 k-points): from 5 s (5 steps) to 5 s (9 steps) on one H100 GPU, summing to 19 s.", "r²SCAN single point, 53 runs: from 19 s (57 atoms, 2×2×2 k-mesh) to 6.1 min (113 atoms, 4 k-points, spin-polarised) on 4 vCPUs, summing to 98 min.", "Together these used 9.5 vCPU-hours and 19 s of an H100.", "Its runs, timed or not, include those on the perfect crystal, but not any shared ones behind its element's energy."]}}